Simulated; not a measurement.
{"formula": "C6H8CaN2O8S2", "space_group": "P-1", "property": "electric field gradients and quadrupole couplings", "method": {"name": "r²SCAN+rVV10", "program": "dft", "known_error": "In our tests on 74 crystals, 83 quadrupole couplings of various elements lay typically 10% from the measured ones, and within 25% four times in five, though small ones can be far off."}, "notes": ["The gradients are for atoms at rest. Vzz is the tensor's principal value of largest size. A coupling is the size of eQVzz/h, for the isotope's tabulated quadrupole moment Q (Stone, IAEA, INDC(NDS)-0833, 2021). A site's number counts its element's sites in the structure's order.", "Our tests had no ²H, and no ¹⁴N in a molecule. Where water or a CH₃, NH₃ or NH₄ group turns, a measured coupling is an average, and can be far smaller.", "The remaining notes are on the crystal's structure and ground state.", "The gap in r²SCAN+rVV10 is typically 20 to 30% too narrow, by our tests."], "caution": "Some of these results are doubtful; see the notes after them.", "values": {"sites": {"Ca": {"Vzz_1e21_V_per_m2": 1.7, "asymmetry": 0.42, "isotope": "43Ca", "quadrupole_coupling_size_MHz": 1.68, "highest_NQR_line_MHz": 0.354}, "C1": {"Vzz_1e21_V_per_m2": -0.96, "asymmetry": 0.24}, "C2": {"Vzz_1e21_V_per_m2": 3.37, "asymmetry": 0.09}, "C3": {"Vzz_1e21_V_per_m2": -2.06, "asymmetry": 0.3}, "C4": {"Vzz_1e21_V_per_m2": -2.24, "asymmetry": 0.09}, "C5": {"Vzz_1e21_V_per_m2": 3.53, "asymmetry": 0.18}, "C6": {"Vzz_1e21_V_per_m2": -0.94, "asymmetry": 0.46}, "O1": {"Vzz_1e21_V_per_m2": -13.1, "asymmetry": 0.49, "isotope": "17O", "quadrupole_coupling_size_MHz": 8.14, "highest_NQR_line_MHz": 2.34}, "O2": {"Vzz_1e21_V_per_m2": -12.4, "asymmetry": 0.61, "isotope": "17O", "quadrupole_coupling_size_MHz": 7.67, "highest_NQR_line_MHz": 2.16}, "O3": {"Vzz_1e21_V_per_m2": -12.6, "asymmetry": 0.91, "isotope": "17O", "quadrupole_coupling_size_MHz": 7.78, "highest_NQR_line_MHz": 2.09}, "O4": {"Vzz_1e21_V_per_m2": -12.8, "asymmetry": 0.82, "isotope": "17O", "quadrupole_coupling_size_MHz": 7.92, "highest_NQR_line_MHz": 2.16}, "O5": {"Vzz_1e21_V_per_m2": -14.1, "asymmetry": 0.78, "isotope": "17O", "quadrupole_coupling_size_MHz": 8.74, "highest_NQR_line_MHz": 2.4}, "O6": {"Vzz_1e21_V_per_m2": -14.0, "asymmetry": 0.79, "isotope": "17O", "quadrupole_coupling_size_MHz": 8.68, "highest_NQR_line_MHz": 2.38}, "O7": {"Vzz_1e21_V_per_m2": -12.7, "asymmetry": 0.64, "isotope": "17O", "quadrupole_coupling_size_MHz": 7.84, "highest_NQR_line_MHz": 2.2}, "O8": {"Vzz_1e21_V_per_m2": -13.0, "asymmetry": 0.47, "isotope": "17O", "quadrupole_coupling_size_MHz": 8.02, "highest_NQR_line_MHz": 2.31}, "N1": {"Vzz_1e21_V_per_m2": -8.5, "asymmetry": 0.09, "Vzz_axis": "at 55° to its shortest bond (to C)", "isotope": "14N", "quadrupole_coupling_size_MHz": 4.2, "highest_NQR_line_MHz": 3.24}, "N2": {"Vzz_1e21_V_per_m2": -7.81, "asymmetry": 0.05, "Vzz_axis": "at 55° to its shortest bond (to C)", "isotope": "14N", "quadrupole_coupling_size_MHz": 3.86, "highest_NQR_line_MHz": 2.94}, "H1": {"Vzz_1e21_V_per_m2": 3.76, "asymmetry": 0.09, "isotope": "2H", "quadrupole_coupling_size_MHz": 0.26, "highest_NQR_line_MHz": 0.201}, "H2": {"Vzz_1e21_V_per_m2": 3.78, "asymmetry": 0.14, "isotope": "2H", "quadrupole_coupling_size_MHz": 0.261, "highest_NQR_line_MHz": 0.205}, "H3": {"Vzz_1e21_V_per_m2": 3.69, "asymmetry": 0.13, "isotope": "2H", "quadrupole_coupling_size_MHz": 0.255, "highest_NQR_line_MHz": 0.199}, "H4": {"Vzz_1e21_V_per_m2": 3.55, "asymmetry": 0.11, "isotope": "2H", "quadrupole_coupling_size_MHz": 0.245, "highest_NQR_line_MHz": 0.191}, "H5": {"Vzz_1e21_V_per_m2": 3.71, "asymmetry": 0.14, "isotope": "2H", "quadrupole_coupling_size_MHz": 0.257, "highest_NQR_line_MHz": 0.201}, "H6": {"Vzz_1e21_V_per_m2": 3.13, "asymmetry": 0.13, "isotope": "2H", "quadrupole_coupling_size_MHz": 0.217, "highest_NQR_line_MHz": 0.17}, "H7": {"Vzz_1e21_V_per_m2": 3.19, "asymmetry": 0.13, "isotope": "2H", "quadrupole_coupling_size_MHz": 0.221, "highest_NQR_line_MHz": 0.173}, "H8": {"Vzz_1e21_V_per_m2": 3.95, "asymmetry": 0.11, "isotope": "2H", "quadrupole_coupling_size_MHz": 0.273, "highest_NQR_line_MHz": 0.212}, "S1": {"Vzz_1e21_V_per_m2": 15.5, "asymmetry": 0.6, "isotope": "33S", "quadrupole_coupling_size_MHz": 26.0, "highest_NQR_line_MHz": 13.7}, "S2": {"Vzz_1e21_V_per_m2": 15.6, "asymmetry": 0.55, "isotope": "33S", "quadrupole_coupling_size_MHz": 26.3, "highest_NQR_line_MHz": 13.8}}}, "structure": {"cell": {"a": 6.984, "b": 7.857, "c": 11.373, "alpha": 93.37, "beta": 100.05, "gamma": 110.93}, "sites": [["Ca", "2i", 0.0666, 0.2164, 0.422], ["C", "2i", 0.0059, 0.5396, 0.9464], ["C", "2i", 0.1647, 0.2247, 0.7172], ["C", "2i", 0.2181, 0.7314, 0.1299], ["C", "2i", 0.3001, 0.3335, 0.8333], ["C", "2i", 0.3645, 0.8868, 0.2219], ["C", "2i", 0.4752, 0.4359, 0.0404], ["O", "2i", 0.0766, 0.0553, 0.7184], ["O", "2i", 0.1527, 0.3143, 0.6299], ["O", "2i", 0.2184, 0.7022, 0.664], ["O", "2i", 0.2376, 0.0062, 0.5031], ["O", "2i", 0.2403, 0.5394, 0.4413], ["O", "2i", 0.2792, 0.2686, 0.2814], ["O", "2i", 0.3944, 0.8544, 0.3298], ["O", "2i", 0.4449, 0.0384, 0.1846], ["N", "2i", 0.1129, 0.5679, 0.1562], ["N", "2i", 0.4261, 0.5065, 0.8434], ["H", "2i", 0.2021, 0.5794, 0.6837], ["H", "2i", 0.2644, 0.6148, 0.5174], ["H", "2i", 0.2657, 0.6236, 0.3811], ["H", "2i", 0.2777, 0.9507, 0.4369], ["H", "2i", 0.3145, 0.1746, 0.2408], ["H", "2i", 0.3427, 0.7908, 0.7208], ["H", "2i", 0.3652, 0.054, 0.5676], ["H", "2i", 0.3865, 0.3825, 0.2709], ["S", "2i", 0.1779, 0.7642, 0.9784], ["S", "2i", 0.296, 0.2298, 0.9639]], "relaxed_in": "r²SCAN+rVV10", "starting_structure": "a calculated one from the Materials Cloud three-dimensional crystals database, as copied in the data set Massive Atomic Diversity"}, "ground_state": {"method": "r²SCAN+rVV10", "program": "dft", "energy_above_hull_meV_per_atom": 143, "magnetic_order": "none"}, "notes_on_the_results": {"notes": ["By Löwdin's projections, N1's p orbital along the axis of Vzz holds 1.57 electrons, and the two across it 1.15 each on average; N2's p orbital along the axis of Vzz holds 1.55 electrons, and the two across it 1.17 each on average. These counts move charge from anions to cations, so they compare only between sites with like neighbours, and to about 0.03 electron. In our tests such counts followed large changes of a gradient, but not always those of about 10%.", "Where the asymmetry is near 1, Vzz's sign and axis say little."]}, "run_times": {"this_property": ["r²SCAN+rVV10 single point with electric field gradients (54 atoms, 80 k-points): 36 s on 16 vCPUs (AMD EPYC).", "r²SCAN+rVV10 single point (54 atoms, 80 k-points): 48 s on 16 vCPUs (AMD EPYC).", "Together these used 22 vCPU-minutes."]}}